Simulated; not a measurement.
{"formula": "Mg2ZnSe2S", "space_group": "Cmc2_1", "property": "Seebeck coefficient against doping and temperature", "of": {"carriers": "holes"}, "method": {"name": "Boltzmann equation at a constant relaxation time, on r²SCAN's bands with spin–orbit coupling", "program": "The DFT code and BoltzTraP2 26.3.1"}, "notes": ["BoltzTraP2 interpolated the bands from 103 k-points that symmetry leaves distinct, and misses further points near the edges by about 1 meV.", "Each mass is that of one parabolic band with as many holes and the same conductivity or Seebeck coefficient.", "The values without an axis are for grains of all orientations side by side.", "While one sign of carrier conducts, the coefficient depends on how the relaxation time changes with energy, and not on its length. The second set of values has scattering in proportion to the density of states, which in doped crystals missed measurements by more, nearly always falling short, and sometimes had the wrong sign.", "Doping only moves the Fermi level in the static crystal's bands, which is crude at 10²¹ per cm³. Phonon drag and polarons are left out, and whether the crystal can be so doped or so heated isn't calculated.", "The remaining notes are on the crystal's structure and ground state.", "The gap in r²SCAN is typically 20 to 30% too narrow, by our tests."], "caution": "Some of these results are doubtful; see the notes after them.", "values": {"net_doping_per_cm3": [1e+18, 1e+19, 1e+20, 1e+21], "seebeck_coefficient_microvolt_per_K": {"300 K": [536, 342, 174, 62], "600 K": [659, 462, 271, 116], "900 K": [726, 528, 333, 158]}, "seebeck_coefficient_with_scattering_by_density_of_states_microvolt_per_K": {"300 K": [438, 246, 97, 22], "600 K": [566, 369, 186, 52], "900 K": [636, 438, 246, 84]}, "seebeck_coefficient_by_axis_microvolt_per_K": {"a": {"300 K": [573, 378, 197, 66], "600 K": [678, 480, 286, 119], "900 K": [734, 536, 340, 158]}, "b": {"300 K": [572, 376, 197, 65], "600 K": [678, 480, 286, 120], "900 K": [734, 536, 340, 158]}, "c": {"300 K": [509, 315, 151, 56], "600 K": [638, 440, 253, 112], "900 K": [714, 516, 323, 158]}}, "conductivity_over_relaxation_time_1e18_per_ohm_m_s": {"300 K": [0.023, 0.22, 2.0, 16], "600 K": [0.018, 0.18, 1.7, 15], "900 K": [0.015, 0.15, 1.5, 13]}, "conductivity_over_relaxation_time_by_axis_1e18_per_ohm_m_s": {"a": {"300 K": [0.014, 0.14, 1.4, 14], "600 K": [0.014, 0.14, 1.4, 13], "900 K": [0.013, 0.13, 1.3, 11]}, "b": {"300 K": [0.015, 0.15, 1.5, 14], "600 K": [0.015, 0.15, 1.5, 14], "900 K": [0.013, 0.13, 1.3, 12]}, "c": {"300 K": [0.04, 0.38, 3.0, 19], "600 K": [0.026, 0.26, 2.4, 18], "900 K": [0.02, 0.2, 2.0, 16]}}, "fermi_level_below_the_valence_band_top_eV": {"300 K": [-0.09, -0.03, 0.04, 0.19], "600 K": [-0.26, -0.14, -0.01, 0.17], "900 K": [-0.45, -0.27, -0.09, 0.13]}, "conductivity_mass_in_electron_masses": {"300 K": [1.2, 1.3, 1.4, 1.8], "600 K": [1.6, 1.6, 1.6, 1.9], "900 K": [1.8, 1.8, 1.9, 2.1]}, "seebeck_mass_in_electron_masses": {"300 K": [1.4, 1.4, 1.6, 2.1], "600 K": [1.8, 1.8, 1.9, 2.2], "900 K": [2.0, 2.0, 2.0, 2.2]}, "highest_power_factor_over_relaxation_time_1e10_W_per_m_K2_s": {"300 K": 6.8, "600 K": 20, "900 K": 33}, "doping_at_that_power_factor_per_cm3": {"300 K": 3e+20, "600 K": 8e+20, "900 K": 1e+21}, "seebeck_coefficient_at_that_power_factor_microvolt_per_K": {"300 K": 113, "600 K": 127, "900 K": 158}, "gap_of_these_bands_eV": 3.06}, "structure": {"cell": {"a": 12.335, "b": 7.063, "c": 6.575}, "sites": [["Mg", "8b", 0.1598, 0.1744, 0], ["Zn", "4a", 0, 0.3483, 0.4813], ["Se", "8b", 0.1596, 0.1752, 0.6086], ["S", "4a", 0, 0.3472, 0.1233]], "relaxed_in": "r²SCAN", "starting_structure": "a calculated one from the Alexandria database"}, "ground_state": {"method": "r²SCAN", "program": "dft", "energy_above_hull_meV_per_atom": 30, "magnetic_order": "none"}, "notes_on_the_results": {"notes": ["The bands have a gap of 3.06 eV, against a gap of 3.13 eV without spin–orbit coupling.", "Within 0.3 eV of their top, the valence bands have maxima at Γ (one valley) and at Γ (one valley, 0.05 eV lower).", "The highest power factor is sought among the dopings of 10¹⁷ to 10²¹ per cm³ that give the coefficient the carriers' own sign, and leave the Fermi level within 0.5 eV of the gap. At 900 K it is still rising at one of those limits."], "on_the_method": {"known_error": "In our only tests with gaps over 1 eV in r²SCAN, on three oxides and TiCoSb, whose gaps reach 2.2 eV, it fell short of all 14 measured coefficients, typically by a third."}}, "run_times": {"this_property": ["r²SCAN+SOC single point with band energies, 4 runs (12 atoms, 36 k-points): from 16 s (bands at 4 k-points) to 41 s (bands at 58 k-points) on 16 vCPUs (AMD EPYC), summing to 1.9 min.", "BoltzTraP2, band interpolation and Boltzmann transport (12 atoms, 20 bands, 103 irreducible k-points): 9 s on 4 vCPUs (Intel Xeon).", "BoltzTraP2, band interpolation and search for valleys (12 atoms, 20 bands, 103 irreducible k-points): 5 s on 4 vCPUs (Intel Xeon).", "Together these used 31 vCPU-minutes."]}}